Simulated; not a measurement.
{"formula": "K2BiUO6", "space_group": "P4/m", "property": "refractive index and optical absorption", "method": {"name": "r²SCAN by independent particles, moved to HSE06's gap, without excitons, local fields, phonons or spin–orbit coupling", "program": "dft", "known_error": "In our tests on 54 crystals with direct gaps over 1.2 eV, it missed the refractive index measured below the gap by 3% on average, while Abbe numbers were about a quarter too high, and absorption near the edge was often only half the measured."}, "notes": ["With an empty 5f shell, the real absorption can begin far under HSE06's gap. UO₃'s begins about 1 eV under it (Wei et al., Chem. Sci. 16, 6744, 2025), and uranyl salts absorb from 2.5 eV (Skrodzki et al., Sci. Rep. 8, 11629, 2018), though our HSE06 gives UO₂F₂ a gap of 5.0 eV. If p, d or f levels of Bi and uranium form a band edge, spin–orbit coupling mixes them, which can brighten a weak or forbidden transition, though not one that parity forbids, and can shrink the spread between polarisations. r²SCAN misplaces the f levels of uranium, so the transitions from or to them are unreliable.", "The onsets share the error of HSE06's gap. In our three tests on gaps that end in an empty f level, HSE06 without spin–orbit coupling lay 0 to 1.1 eV above the measured optical gap.", "The remaining notes are on the crystal's structure and ground state.", "Where empty 5f levels set the gap, that in r²SCAN can be far narrower than a hybrid functional's, and we haven't tested it against measurement."], "caution": "Some of these results are doubtful; see the notes after them.", "values": {"refractive_index_at_long_wavelengths": 2.19, "electronic_permittivity": 4.78, "refractive_index_at_589_nm": 2.35, "refractive_index_at_589_nm_by_polarisation": {"across c": 2.33, "along c": 2.37}, "birefringence_at_long_wavelengths": 0.003, "birefringence_at_589_nm": 0.034, "abbe_number": null, "onset_of_direct_absorption_at_1_per_μm_eV": 2.15, "onset_above_band_gap_eV": 0.22, "onset_of_direct_absorption_at_10_per_μm_eV": 3.33, "direct_absorption_at_589_nm_per_μm": 0.83, "efficiency_of_an_ideal_solar_cell_0.5_μm_thick_by_direct_absorption_percent": 11.8}, "structure": {"cell": {"a": 6.038, "c": 8.623}, "sites": [["K", "4i", 0, 0.5, 0.2442], ["Bi", "1a", 0, 0, 0], ["Bi", "1d", 0.5, 0.5, 0.5], ["U", "1b", 0, 0, 0.5], ["U", "1c", 0.5, 0.5, 0], ["O", "2g", 0, 0, 0.2409], ["O", "2h", 0.5, 0.5, 0.2291], ["O", "4j", 0.2474, 0.2536, 0], ["O", "4k", 0.1916, 0.7271, 0.5]], "relaxed_in": "r²SCAN", "starting_structure": "a calculated one from the Alexandria database"}, "ground_state": {"method": "r²SCAN", "program": "dft", "energy_above_hull_meV_per_atom": 4, "magnetic_order": "none"}, "notes_on_the_results": {"notes": ["Every transition is moved up by 0.83 eV, which makes the least direct gap 2.00 eV, as in HSE06. The band gap in HSE06 is 1.92 eV, and without phonons nothing is absorbed between the two.", "The transition across r²SCAN's least direct gap, at X, is weak: its Kane energy 2|p|²/m is 0.02 eV, as a mean over polarisations (0.03 across c and 0.00 along c). No transition at that point up to 3.0 eV higher has a mean Kane energy of 1 eV.", "Some polarisation reaches 1 per μm at 2.07 eV, and at 2.18 eV all of them do, a spread of 0.10 eV. By axis, it is first reached at 2.07 eV across c and 2.18 eV along c.", "Up to 9 eV, the mean ε₂, smoothed by 0.1 eV, has peaks of 0.29 at 2.3 eV, 2.5 at 3.4 eV, 5.5 at 4.7 eV and 6.6 at 6.4 eV.", "Light of 589 nm lies above the direct gap, so the index there is the real part of a complex one, which we haven't tested and which can change fast with the wavelength. The mean index rises by 0.0445 from 656 to 486 nm, for an Abbe number of 30.3, which doesn't count, since the crystal absorbs at or near those wavelengths.", "Sunlight (AM1.5G) offers 16.4 mA/cm² above the band gap of 1.92 eV, of which a film 500 nm thick on a mirror, with no reflection at its front, absorbs 8.0 by direct transitions. With only the radiative loss of a perfect absorber with that gap, a film's efficiency would be 11.8%.", "Spin–orbit coupling, which is left out, narrows the least direct gap by 0.09 eV, and may move the onsets by as much."]}, "run_times": {"this_property": ["HSE06 single point (20 atoms, 64 k-points): 3.9 min on 16 vCPUs (Intel Xeon).", "r²SCAN single point with independent-particle optics (20 atoms, 64 k-points, 172 bands, k·p interpolation between the k-points): 2.0 min on 4 vCPUs (Intel Xeon).", "r²SCAN single point with independent-particle optics (20 atoms, 64 k-points, 1 k-point for the optics, 51 empty bands): 37 s on 4 vCPUs (Intel Xeon).", "Together these used 72 vCPU-minutes."]}}